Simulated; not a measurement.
{"formula": "NaBr·2H2O", "space_group": "P2_1/c", "property": "point defect", "of": {"defect": "O vacancy", "site": ["O", "4e", 0.2073, 0.6851, 0.8303]}, "method": {"name": "r²SCAN+rVV10 supercell at one k-point, searched from several starting structures in PBEsol, corrected for its size, and set against HSE06's band edges", "program": "VASP 6.6.1, with our DFT code for the band edges and the permittivity, and pydefect 0.10.1 for the correction", "known_error": "Seven anion vacancies' levels were 0.6 eV from measured ones on average; formation energies were 0.5 eV off for Schottky and Frenkel pairs, nearly all in halides, and a like calculation of neutral oxygen vacancies was 0.8 eV off."}, "notes": ["The remaining notes are on the crystal's structure and ground state.", "The gap in r²SCAN+rVV10 is typically 20 to 30% too narrow, by our tests."], "caution": "Some of these results are doubtful; see the notes after them.", "structure": {"cell": {"a": 6.553, "b": 10.271, "c": 6.637, "beta": 115.31}, "sites": [["Na", "4e", 0.0099, 0.1674, 0.4533], ["O", "4e", 0.2073, 0.6851, 0.8303], ["O", "4e", 0.2211, 0.0115, 0.7234], ["H", "4e", 0.2183, 0.5969, 0.7807], ["H", "4e", 0.2434, 0.0405, 0.8714], ["H", "4e", 0.3609, 0.7036, 0.9373], ["H", "4e", 0.3707, 0.5135, 0.2392], ["Br", "4e", 0.2948, 0.1195, 0.2182]], "relaxed_in": "r²SCAN+rVV10", "starting_structure": "a calculated one from the Materials Project"}, "values": {"host_band_gap_eV": 5.74, "stable_charges": [2, 0], "further_charges_may_be_stable": true, "transition_levels": [{"charges": "+2/0", "above_valence_band_eV": 1.03, "below_conduction_band_eV": 4.71}], "formation_energy_with_fermi_level_at_valence_band_top_eV": {"+2": -0.36, "0": 1.7}, "formation_energy_with_fermi_level_in_mid_gap_eV": 1.7, "growth_for_these_energies": {"favours_the_defect": "most", "chemical_potentials_from_elements_at_0_K_eV": {"O": -1.78}, "in_equilibrium_with": ["H₂ gas at 1000 K and 1 bar", "solid H₂O from the Materials Project"]}, "opposite_growth": {"chemical_potentials_from_elements_at_0_K_eV": {"O": -1.23}, "in_equilibrium_with": ["Br₂ gas at 1000 K and 1 bar", "solid NaBr from the Materials Project", "solid H₂O from the Materials Project", "solid Na₂(OH)₂·7H₂O from the Materials Project"], "adds_to_formation_energy_eV": 0.55}}, "ground_state": {"method": "r²SCAN+rVV10", "program": "our DFT code", "energy_above_hull_meV_per_atom": 0, "magnetic_order": "none"}, "notes_on_the_results": {"notes": ["Charges from +2 to 0 were calculated, in a supercell of 96 atoms whose images lie 10.3 Å apart. There, at one mean-value k-point, away from Γ, VASP relaxed nine defect structures with PBEsol, and then, with r²SCAN+rVV10, the best at each charge that the defect held. A relaxation stops, often at its first step in the second functional, once it is predicted to gain under 4 meV more in the first or 8 meV in the second, and that gain is counted. One that runs out of steps may have up to 50 meV left. The size correction (after Kumagai and Oba) uses a static permittivity of 4.0 to 5.4 by axis. Of two sites it is on the one that is lowest at a charge of +2, by 0.04 eV in PBEsol. Its other charges were started only there, and on another site its levels may differ.", "Aligned by the mean electrostatic potential, HSE06's valence-band top lies 0.46 eV below r²SCAN+rVV10's, and its conduction-band bottom 0.32 eV above r²SCAN+rVV10's, whose gap is 4.96 eV with the supercell's settings. Unless it is said below, a deep level stays put while those edges move, so its depth changes by that edge's shift.", "The level (+2/0) takes more than one electron at once (negative U), and there the charge +1 lies 1.10 eV higher.", "At a charge of +2, one Br atom nearby moves 2.3 Å towards the site, and then has 1 H at 1.52 Å. At a charge of 0, its 2 nearest H (at first 0.97 Å away) move about 0.55 Å inwards.", "No run was made at a negative charge, since the search stops where PBEsol shows no level of the defect's own for more electrons, so such a state isn't ruled out.", "With the Fermi level at the valence-band top, the formation energy is 1.77 eV at a charge of +1. By these runs that charge is never stable.", "Br₂, H₂ and O₂ are taken as no richer than at 1000 K and 1 bar, and all else is at 0 K. With the Fermi level less than 0.18 eV above the valence-band top its energy is below zero, so it would form until it had pushed the Fermi level back.", "By this method, the last hole at a charge of +2 is bound hardly more deeply, if at all, than one that traps itself in the perfect crystal, which gains 1.37 eV with its self-interaction avoided. So it may belong or pass to the host, and that charge may not be stable. Only the nearest neighbours are listed, so longer bonds may be left out. HSE06 often makes so wide a gap too narrow, by a few tenths of an eV or, in the widest, by over 2 eV, so levels may lie further from one edge or both than is given, and one just inside the true gap may be missed. The edges' error also passes into the formation energies of charged states, and of those with a shallow or localised carrier."]}, "run_times": {"this_property": ["Our DFT code, r²SCAN single point (32 atoms, 24 k-points): 12 s on 4 vCPUs (AMD EPYC).", "Our DFT code, r²SCAN single point (32 atoms, 96 k-points): 10 s on 16 vCPUs (AMD EPYC).", "Our DFT code, r²SCAN single point with band energies, 3 runs (32 atoms, 24 k-points): from 6 s (bands at 20 k-points) to 9 s (bands at 86 k-points) on 16 vCPUs (AMD EPYC), summing to 23 s.", "Our DFT code, HSE06 single point with band energies (32 atoms, 20 k-points, bands at 2 k-points): 92 s on 16 vCPUs (Intel Xeon).", "Our DFT code, r²SCAN single point with band energies (32 atoms, 48 k-points, bands at 4 k-points): 5 s on 16 vCPUs (AMD EPYC).", "Our DFT code, r²SCAN DFPT Γ-point phonons, permittivity and Born charges with their ground state (32 atoms, 24 k-points, further k-points of its own for the field's response): 45 s on 16 vCPUs (Intel Xeon).", "pydefect, finite-size charge corrections, 7 runs: 2 to 3 s each on 4 vCPUs, summing to 15 s.", "Its runs, timed or not, include those on the perfect crystal, and any on an element, but not those behind its hull of competing phases."]}}